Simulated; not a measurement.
{"formula": "NaAuF4", "space_group": "I4/mcm", "property": "elastic stiffness", "method": {"name": "r²SCAN, from the stresses under strains of about 1% with the atoms relaxed, at 0 K", "program": "dft", "known_error": "In our tests of r²SCAN on semiconductors and insulators without moments, the bulk modulus was typically 6% from the measured one (167 crystals), and the shear modulus 4%, mostly too high (57)."}, "notes": ["The constants are the independent ones, in Voigt's notation, with x along a and y in the plane of a and b.", "The first three moduli are a polycrystal's, as Hill's means of Reuss's and Voigt's bounds, and they give the sound speeds and the Debye temperature. The hydrostatic bulk modulus is a single crystal's, in the limit of zero pressure. The minimum conductivity is Cahill's estimate of what vibrations alone would carry in the same solid fully disordered, at high temperature, and isn't the crystal's.", "An elastically stable crystal can still have unstable vibrations.", "The values leave out spin–orbit coupling.", "The remaining notes are on the crystal's structure and ground state.", "In our tests on compounds of Rh, Ir, Pd, Pt or Au with oxygen or a halogen, the gap in r²SCAN was typically 30 to 50% narrower than HSE06's, which may itself be too wide."], "caution": "The crystal's structure or ground state is in some doubt; see the notes after the results.", "values": {"bulk_modulus_GPa": 39.3, "shear_modulus_GPa": 20.3, "young_modulus_GPa": 51.9, "poisson_ratio": 0.28, "elastically_stable": true, "elastic_constants_GPa": {"C11": 56.2, "C12": 31.3, "C13": 26.8, "C33": 73.1, "C44": 22.5, "C66": 26.3}, "density_g_per_cm3": 5.97, "hydrostatic_bulk_modulus_GPa": 39.1, "bulk_modulus_bounds_GPa": [39.1, 39.5], "shear_modulus_bounds_GPa": [19.6, 21.0], "universal_anisotropy_index": 0.35, "bulk_over_shear_modulus": 1.94, "young_moduli_along_x_y_z_GPa": [36.4, 36.4, 56.7], "linear_compressibilities_along_x_y_z_per_TPa": [9.34, 9.34, 6.83], "longitudinal_sound_speed_km_per_s": 3.33, "transverse_sound_speed_km_per_s": 1.84, "mean_sound_speed_km_per_s": 2.05, "debye_temperature_K": 255, "minimum_lattice_thermal_conductivity_W_per_m_K": 0.68}, "measured": ["Measured: density 5.88 g/cm³ (KBrF4 type, powder, X-ray density)."], "structure": {"cell": {"a": 5.614, "c": 10.438}, "sites": [["Na", "4a", 0, 0, 0.25], ["Au", "4d", 0, 0.5, 0], ["F", "16l", 0.1736, 0.6736, 0.1305]], "relaxed_in": "r²SCAN", "starting_structure": "a measured one from the Crystallography Open Database"}, "ground_state": {"method": "r²SCAN", "program": "dft", "energy_above_hull_meV_per_atom": 0, "magnetic_order": "none"}, "notes_on_the_results": {"notes": ["The remaining notes are on the crystal's structure and ground state.", "Learned potentials relaxed some other structures of this formula and put them higher, and DFT didn't calculate them, so one may still be lower."]}, "run_times": {"this_property": ["r²SCAN relaxation in a fixed cell for the elastic constants, 4 runs (12 atoms, 5×5×5 k-mesh): from 7 s (3 steps) to 11 s (4 steps) on 16 vCPUs (AMD EPYC), summing to 36 s.", "r²SCAN relaxation in a fixed cell for the elastic constants (12 atoms, 5×5×5 k-mesh, 1 step): 9 s on 4 vCPUs (AMD EPYC).", "Together these used 10 vCPU-minutes."]}}